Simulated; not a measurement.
{"formula": "RuAl2", "space_group": "Fddd", "property": "lattice thermal conductivity", "of": {"temperature_K": 600}, "method": {"name": "the phonons' Boltzmann equation with three-phonon, four-phonon and isotope scattering, and wave-like tunnelling between branches, on forces from r²SCAN", "program": "The DFT code, phono3py 4.13 and FourPhonon 1.3, with our own scripts for the force constants", "known_error": "In our test of r²SCAN near 300 K on 44 crystals that are bonded in three dimensions, it lay typically 13% above single crystals' measured values and 50% above polycrystals', and one in ten was off by a factor of 2."}, "notes": ["The conductivity is a mean over directions, for the perfect lattice as it is at 0 K, whether or not that survives to this temperature.", "The force constants were fitted to the forces in 156 randomly displaced supercells, without the long-range forces of Born charges, for which the crystal's gap in r²SCAN is too narrow.", "The strongest bonds set the cubic forces' share, which says little of a loosely held atom.", "The carriers' medians are weighted by the heat that each mode carries, and that of the free path needn't be the product of the other two. These medians follow whichever modes still carry the heat, so more scattering can raise them.", "Branches are counted from the lowest at each wavevector.", "The phonons' mesh has 2,156 wavevectors, and a listed mode's share of the heat is that of all its equivalent wavevectors together. The modes nearest Γ also stand for the longer waves that the mesh misses, so their shares, and those of the lowest frequencies, depend on the mesh.", "Tunnelling between branches is in the conductivity, and is left out of the shares of the heat and of the medians. Tunnelling isn't calculated again for any figure in grains, with one isotope or without four-phonon scattering.", "The grains' walls are taken to scatter every phonon.", "Wavevectors q are in the reciprocal axes of the conventional cell.", "The remaining notes are on the crystal's structure and ground state.", "In an intermetallic compound, boride, carbide or silicide of a transition metal, the gap in r²SCAN can be too wide as well as too narrow."], "values": {"conductivity_W_per_m_K": 8.5, "conductivity_by_axis_W_per_m_K": {"a": 8.9, "b": 7.7, "c": 9.0}, "isotopically_pure_conductivity_W_per_m_K": 8.7, "conductivity_in_100_nm_grains_W_per_m_K": 6.7, "lattice_thermal_diffusivity_mm2_per_s": 3.0, "isochoric_heat_capacity_MJ_per_m3_K": 2.89, "heat_carriers": {"median_free_path_nm": 17, "median_speed_km_per_s": 3.7, "median_lifetime_ps": 3.9, "percent_of_heat_capacity_that_carries_half_the_heat": 2.2}, "frequency_below_which_heat_is_carried_cm-1": {"50%": 115, "90%": 297}, "percent_of_heat_by_frequency_cm-1": {"0 to 50": 16, "50 to 100": 27, "100 to 150": 26, "150 to 200": 11, "200 to 250": 7, "250 to 300": 4, "300 to 350": 4, "350 to 400": 3, "over 400": 2}, "percent_of_heat_by_branch": {"1": 27, "2": 21, "3": 26, "4": 3, "5": 3, "6": 3, "7 to 18": 18}, "modes_that_carry_the_most_heat": [{"branch": 3, "at": "q = (0, 1/7, 1/7)", "equivalent_wavevectors": 4, "frequency_cm-1": 55, "speed_km_per_s": 6.7, "lifetime_ps": 26, "percent_of_heat": 2.1}, {"branch": 3, "at": "q = (1/11, 1/7, 1/7)", "equivalent_wavevectors": 8, "frequency_cm-1": 71, "speed_km_per_s": 6.7, "lifetime_ps": 11, "percent_of_heat": 1.6}, {"branch": 3, "at": "q = (0, 0, 1/7)", "equivalent_wavevectors": 2, "frequency_cm-1": 43, "speed_km_per_s": 7.8, "lifetime_ps": 25, "percent_of_heat": 1.4}, {"branch": 3, "at": "q = (1/11, 0, 0)", "equivalent_wavevectors": 2, "frequency_cm-1": 47, "speed_km_per_s": 7.1, "lifetime_ps": 23, "percent_of_heat": 1.4}, {"branch": 2, "at": "q = (0, 0, 1/7)", "equivalent_wavevectors": 2, "frequency_cm-1": 24, "speed_km_per_s": 4.4, "lifetime_ps": 61, "percent_of_heat": 1.1}, {"branch": 3, "at": "q = (0, 1/7, 0)", "equivalent_wavevectors": 2, "frequency_cm-1": 43, "speed_km_per_s": 7.1, "lifetime_ps": 20, "percent_of_heat": 1.1}, {"branch": 3, "at": "q = (1/11, 0, 1/7)", "equivalent_wavevectors": 4, "frequency_cm-1": 62, "speed_km_per_s": 7.0, "lifetime_ps": 12, "percent_of_heat": 1.1}, {"branch": 1, "at": "q = (0, 1/7, 0)", "equivalent_wavevectors": 2, "frequency_cm-1": 20, "speed_km_per_s": 3.4, "lifetime_ps": 85, "percent_of_heat": 1.0}], "heat_capacity_weighted_anharmonic_linewidth_percent_of_frequency": 1.6, "cubic_forces_at_classical_thermal_displacements_percent_of_harmonic": 16, "four_phonon_percent_of_heat_carrying_phonons_scattering": 7, "tunnelling_percent_of_conductivity": 4}, "structure": {"origin_choice": 2, "cell": {"a": 4.706, "b": 7.979, "c": 8.783}, "sites": [["Ru", "8a", 0.125, 0.125, 0.125], ["Al", "16f", 0.125, 0.454, 0.125]], "relaxed_in": "r²SCAN", "starting_structure": "a calculated one from the Materials Project"}, "ground_state": {"method": "r²SCAN", "program": "dft", "energy_above_hull_meV_per_atom": 0, "magnetic_order": "none"}, "notes_on_the_results": {"notes": ["The conductivity would be 7% higher without four-phonon scattering, and unchanged in the relaxation-time approximation.", "Our own correction for the longest sound waves, which phono3py's mesh samples poorly, gives 7% of the conductivity.", "A separate calculation of its harmonic spectrum, by frozen waves, found no imaginary mode at its own wavevectors."]}, "run_times": {"this_property": ["Drawing of randomly displaced supercells: 1 s on 4 vCPUs (AMD EPYC).", "r²SCAN single point, 146 runs: from 6 s (18 atoms, 18 k-points) to 35 s (30 atoms, 16 k-points) on 4 vCPUs, summing to 46 min.", "r²SCAN single point, 14 runs (30 atoms): from 5 s (24 k-points) to 28 s (50 k-points) on 16 vCPUs, summing to 2.2 min.", "phono3py and FourPhonon, phonon Boltzmann transport with three-phonon scattering and randomly sampled four-phonon processes, after a fit of force constants to given forces (6 atoms, 2,156 three-phonon q-points): 4.5 min on 16 vCPUs (AMD EPYC).", "Together these used 4.8 vCPU-hours."]}}